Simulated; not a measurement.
{"formula": "AcScO2S", "space_group": "P4mm", "property": "spin–orbit splittings at the band edges", "method": {"name": "r²SCAN with spin–orbit coupling", "program": "dft", "known_error": "In our tests on 11 semiconductors with no atom heavier than tellurium, r²SCAN's split-off energies were typically 5% under the measured ones (in Carrier and Wei, arXiv:cond-mat/0403409), while its gaps are usually too narrow, and its spin splittings have had only one test against measurement (Sakano et al., arXiv:1205.3005)."}, "notes": ["The bands, and so the gap, were made self-consistent with spin–orbit coupling, with no atom moved.", "Coordinates of k are in the reciprocal axes of the conventional cell.", "The remaining notes are on the crystal's structure and ground state.", "The gap in r²SCAN is typically 20 to 30% too narrow, by our tests.", "With spin–orbit coupling a gap in r²SCAN is usually too narrow, so it needn't be nearer the real one than the gap without."], "structure": {"cell": {"a": 4.044, "c": 5.897}, "sites": [["Sc", "1a", 0, 0, 0], ["Ac", "1b", 0.5, 0.5, 0.3553], ["O", "2c", 0.5, 0, 0.1024], ["S", "1a", 0, 0, 0.5759]], "relaxed_in": "r²SCAN", "starting_structure": "a calculated one from the Alexandria database"}, "values": {"r²SCAN_gap_without_the_coupling_eV": 3.66, "r²SCAN_gap_with_the_coupling_eV": 3.52, "valence_top_at": "Z", "conduction_bottom_at": "near k = (0.49, 0.49, 0)", "valence_spin_splitting_meV": 0, "valence_spin_splitting_coefficient_α_eV_Å": "under 0.05", "conduction_spin_splitting_meV": 1, "conduction_spin_splitting_coefficient_α_eV_Å": "under 0.05"}, "ground_state": {"method": "r²SCAN", "program": "dft", "energy_above_hull_meV_per_atom": 57, "magnetic_order": "none"}, "notes_on_the_results": {"notes": ["Without the coupling, neither edge is a threefold level that lies clear of the other bands, so no split-off energy is given.", "Spins at the valence edge: the band's two branches lie within 1 meV of each other. Near Z they have no splitting that is linear in k, or one with a coefficient under 0.05 eV Å. The fit gives about 0.005, which is too small to be resolved here.", "Spins at the conduction edge: the band's two branches lie 1.2 meV apart. The edge lies 0.018 Å⁻¹ from M, where time reversal makes them meet, and under 1 meV lower than the band there. Near M they have no splitting that is linear in k, or one with a coefficient under 0.05 eV Å. The fit gives about 0.033, which is too small to be resolved here."]}, "run_times": {"this_property": ["r²SCAN+SOC single point with band energies (5 atoms, 96 k-points, with a search for the band edges over many further k-points): 28 s on 16 vCPUs (AMD EPYC)."]}}